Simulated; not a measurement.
{"formula": "Zr10Bi3Sb3", "space_group": "P-62m", "property": "Mössbauer parameters", "of": {"nucleus": "121Sb"}, "method": {"name": "r²SCAN", "program": "dft", "known_error": "In our tests its isomer shifts missed 16 measured ones by 0.5 mm/s on average, and its quadrupole couplings missed 83 measured ones of various elements, three of them Sb's, by 10% in the median."}, "notes": ["The parameters are for atoms at rest. Velocities are for the γ ray of 37.13 keV. The coupling is eQVzz, for the ground level's tabulated quadrupole moment Q of −543 mb (Stone, IAEA, INDC(NDS)-0833, 2021).", "The isomer shift is against InSb, from the density at the nucleus by a straight line that is fitted to the measured shifts of 16 sites. In our tests that line put InSb itself at +0.47 mm/s, and not at zero. How well it ranks similar crystals hasn't been tested.", "Spin–orbit coupling is left out, which can move the gradients at and beside Bi and Sb. In our tests it moved some heavy elements' by next to nothing, and Bi's in Bi₂Se₃ by over half."], "structure": {"cell": {"a": 8.601, "c": 5.803}, "sites": [["Zr", "3f", 0.2182, 0, 0], ["Zr", "3g", 0.7303, 0, 0.5], ["Zr", "4h", "1/3", "2/3", 0.2565], ["Bi", "3f", 0.5995, 0, 0], ["Sb", "3g", 0.3749, 0, 0.5]], "relaxed_in": "r²SCAN", "starting_structure": "a calculated one from the Alexandria database"}, "values": {"sites": {"Sb": {"isomer_shift_mm_per_s": 2.0, "quadrupole_coupling_mm_per_s": -4.03, "Vzz_1e21_V_per_m2": 9.19, "asymmetry": 0.66, "Vzz_axis": "along c"}}}, "ground_state": {"method": "r²SCAN", "program": "dft", "energy_above_hull_meV_per_atom": 43, "magnetic_order": "none"}, "notes_on_the_results": {"notes": ["By Löwdin's projections, Sb's valence shell holds 1.48 s and 3.70 p electrons, of which the p orbital along the axis of Vzz holds 1.21 electrons, and the two across it 1.24 each on average. These counts move charge from anions to cations, so they compare only between sites with like neighbours, and to about 0.03 electron. In our tests an imbalance of under 0.2 electron followed the gradient poorly. In a few test crystals an s electron was worth about −19 mm/s of shift, and a p electron +1."]}, "run_times": {"this_property": ["r²SCAN single point with electric field gradients (16 atoms, 704 k-points): 17 s on 16 vCPUs (AMD EPYC).", "r²SCAN single point with electric field gradients (16 atoms, 324 k-points): 1.8 min on 4 vCPUs (Intel Xeon).", "r²SCAN single point (16 atoms, 324 k-points): 2.5 min on 4 vCPUs (Intel Xeon).", "Together these used 21 vCPU-minutes."]}}